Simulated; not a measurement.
{"formula": "BaZrO3", "space_group": "Pm-3m", "property": "the gap in a hybrid that is tuned to an exact condition in this crystal", "method": {"name": "an optimally tuned hybrid, starting from the crystal as relaxed in r²SCAN", "program": "Our DFT code; Quantum ESPRESSO 7.5 and the patched development version 8.0dev_s227 for the tuning; Wannier90 4.0.3", "run_in": "an optimally tuned hybrid with spin–orbit coupling", "in_general": "It is a PBE-based variant of Wing et al.'s hybrid (arXiv:2012.03278). Exact exchange has a share 1/ε∞ at long range. At short range it is tuned until removing an electron from a valence Wannier function costs its level's depth. Elements beyond Ni bring spin–orbit coupling. On 16 simple solids' measured cells, ours missed measured gaps by 0.13 eV on average, 0.4 at worst, allowing for omitted zero-point motion. Quantum ESPRESSO gives the energies, Wannier90 the function, pydefect the images' term and our DFT code the bands. Our own scripts find the share and the function's level and spread, and take spin–orbit coupling and off-mesh edges from a simpler hybrid.", "caveats": ["With r²SCAN's permittivity in place of a hybrid's, this version's gaps lay 0.1 eV under the published method's on average in 16 solids, and 0.3 eV under at most."]}, "notes": ["The crystal as relaxed in r²SCAN was calculated, with no atom moved, in a hybrid based on PBE whose share of exact exchange changes smoothly with the distance between electrons, from one value to another, and is half-way at 1.3 Å. That distance, set by a range parameter of 0.2 per bohr, is held fixed. Quantum ESPRESSO and Wannier90 tuned the share, and our DFT code gave the bands.", "The share at short range was tuned on a Wannier function of the topmost isolated valence bands (9 per formula unit), the one whose mean level was highest in a first trial. Its centre is at O, and its spread is 1.78 Å²."], "values": {"band_gap_by_the_optimally_tuned_hybrid_in_eV": 5.28, "excess_of_the_least_direct_gap_over_the_band_gap_by_the_optimally_tuned_hybrid_in_eV": 0.23, "tuned_share_of_exact_exchange_at_short_range_in_%": 24.8, "spread_of_the_Wannier_function_that_it's_tuned_on_in_Å²": 1.78}, "structure": {"cell": {"a": 4.205}, "sites": [["Ba", "1a", 0, 0, 0], ["Zr", "1b", 0.5, 0.5, 0.5], ["O", "3c", 0, 0.5, 0.5]], "relaxed_in": "r²SCAN", "starting_structure": "a measured one from the Crystallography Open Database"}, "notes_on_the_results": {"notes": ["At long range the share is 22.3%, the inverse of the electronic permittivity, which by perturbation theory in r²SCAN is 4.48.", "In exact theory, taking an electron out of the highest filled level costs just that level's depth. A solid's bands are too spread out to show whether a hybrid obeys this, so it is asked of the function. In a cell of 40 atoms, with 0.55 eV added for the hole's periodic images, taking the electron out cost 0.07 eV more than the depth at a share of 23%, and 0.17 eV less than the depth at a share of 29%. A straight line through those gives the tuned share, 24.8%. An error of a tenth in the images' term would move that by 1.4 points.", "Band gap in the tuned hybrid, with spin–orbit coupling: 5.28 eV, indirect, from R to Γ. The least direct gap is 5.50 eV, at Γ. Without the coupling the band gap is 5.31 eV."]}, "run_times": {"this_calculation": ["Our DFT code, r²SCAN DFPT permittivity and Born charges with their ground state (5 atoms, 128 k-points, 128-point k-mesh for the field's response in a reduced basis): 31 s on 4 vCPUs (Intel Xeon).", "pydefect, image-charge correction: 2 s on 4 vCPUs (AMD EPYC).", "Our DFT code, PBE-based global hybrid single point with band energies (5 atoms, 5×5×5 k-mesh, bands at 3 k-points): 19 s on 16 vCPUs (Intel Xeon).", "Our DFT code, range-separated hybrid single point (5 atoms, 5×5×5 k-mesh): 5 s on 16 vCPUs (Intel Xeon).", "Our DFT code, r²SCAN+SOC single point with band energies (5 atoms, 5×5×5 k-mesh, with a search for the band edges over many further k-points): 7 s on 16 vCPUs (Intel Xeon).", "Our DFT code, PBE-based global hybrid+SOC single point with band energies (5 atoms, 5×5×5 k-mesh, bands at 1 k-point): 79 s on 16 vCPUs (Intel Xeon)."]}}